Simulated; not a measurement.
{"formula": "Sm3Au3Sb4", "space_group": "I-43d", "property": "Mössbauer parameters", "of": {"nucleus": "197Au"}, "method": {"name": "r²SCAN+rVV10", "program": "our DFT code", "known_error": "Those of linear gold(I) were 11 to 38% too small, and those of square-planar gold(III) up to 1.9 mm/s off, most of all where the measured one is near zero."}, "notes": ["Spin–orbit coupling is left out, which can move the gradients at and beside Au and Sb. In our tests it moved some heavy elements' by next to nothing, and Bi's in Bi₂Se₃ by over half.", "The line was fitted to shifts from −1.47 to +2.45 mm/s, so one outside that range may be further off.", "The remaining notes are on the crystal's structure and ground state.", "Sm is calculated as trivalent, with its 4f electrons held in the core, so their moment and levels are left out. Its PAW file is pslibrary's, regenerated with an added f projector that was set by agreement with VASP.", "Sm's empty 4f level may really lie below the conduction band, and narrow the gap.", "Without spin–orbit coupling, a narrow gap in r²SCAN+rVV10 of a compound of Sb, Te, Hg or Tl can be too wide as well as too narrow.", "The ground state's values with spin–orbit coupling are our DFT code's without it, plus the changes that VASP finds in r²SCAN, since our DFT code can't add it with our PAW files that hold 4f electrons in the core."], "values": {"sites": {"Au": {"isomer_shift_mm_per_s": null, "quadrupole_splitting_mm_per_s": 0.03, "Vzz_1e21_V_per_m2": 0.24, "asymmetry": 0, "Vzz_axis": "along ⟨100⟩"}}}, "structure": {"cell": {"a": 9.947}, "sites": [["Sm", "12a", 0.375, 0, 0.25], ["Au", "12b", 0.875, 0, 0.25], ["Sb", "16c", 0.0866, 0.0866, 0.0866]], "relaxed_in": "r²SCAN+rVV10", "starting_structure": "a calculated one from the Materials Project"}, "ground_state": {"method": "r²SCAN+rVV10", "program": "our DFT code", "energy_above_hull_meV_per_atom": 0, "magnetic_order_without_4f_moments": "none"}, "notes_on_the_results": {"notes": ["The parameters are for atoms at rest. Velocities are for the γ ray of 77.3 keV. The splitting has the sign of eQVzz, for the ground level's tabulated quadrupole moment Q of +547 mb (Stone, IAEA, INDC(NDS)-0833, 2021).", "At Au the isomer shift comes out as +3.50 mm/s.", "By Löwdin's projections in our DFT code, Au's d orbitals hold 9.58 electrons, and dxy + dx²−y² − (dxz + dyz)/2 − dz² is +0.02, with z along the axis of Vzz. These counts move charge from anions to cations, so they compare only between sites with like neighbours, and to about 0.03 electron. A positive imbalance makes Vzz more positive, but uneven p orbitals, which aren't counted, often outweigh it.", "The isomer shift is against a source in Pt, from the density at the nucleus by a straight line that is fitted to the measured shifts of 12 sites. It misses those by nearly a fifth of their range, so the shift isn't given as a value. Any hyperfine field from the 4f moments of Sm is left out."]}, "run_times": {"this_property": ["Our DFT code, r²SCAN+rVV10 single point with electric field gradients (20 atoms, 5×5×5 k-mesh): 64 s on 4 vCPUs (Intel Xeon).", "Our DFT code, r²SCAN+rVV10 single point (20 atoms, 5×5×5 k-mesh): 70 s on 4 vCPUs (AMD EPYC).", "Together these used 8.9 vCPU-minutes."]}}